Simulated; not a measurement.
{"material": "amorphous SiO₂/largely crystalline HfO₂ with an oxide layer of 50% Ca and 50% Mg, at 10.9×10¹⁴ cations/cm²", "family": "thinner and thicker dipole layers between amorphous silica and largely crystalline hafnia", "design": {"dopant": "Ca", "codopant": "Mg", "share": 50, "cations": 12}, "added_cations_1e14_per_cm2": {"Ca": 5.44, "Mg": 5.44}, "method": "Learned potentials made this structure. NEP89 quenched the two films, and PET-MAD relaxed them, and then, with every mass set to 25 u, melted the middle of the stack at 5000 K, held it at 3200 K for 4.5 ps, cooled it to 1400 K in 9 ps and then to 100 K, and relaxed it. r²SCAN at 500 eV (PAW, Γ point, dipole correction) then relaxed it for up to 12 steps, towards 0.12 eV/Å. Atoms tagged 0 stayed where the potentials put them, and those tagged 2 moved as one body. The undoped stacks' and crystalline oxides' values were calculated beforehand in the DFT code, with the same PAW files. A threshold shift is the vacuum step of a blank, which is the same stack with a layer of HfO₂, less this stack's. The blank's layer has as many cations as this one. What HSE06 adds to the blank is taken from a blank with eight. No cell was tested for whether bonds still join the silica to the hafnia.", "check_against_measurements": "At this dose the method failed its check. With La, Al and Y, mean shifts from the blank were 0.37 V off, where predicting no shift gives 0.29, though the three came out in the measured order. From the stack with no layer, which wasn't the check's zero, they were 0.20 V off. The measured values were interpolated or scaled from other doses, and the other elements and quantities are unchecked at this one. No measured shift was compared for Ca. Measured with Mg alone, in other stacks: −0.2 V (Ritzenthaler et al., ICICDT 2015) and −0.5 V (Sato et al., VLSI Symposium 2008), both at unknown doses.", "limits": "There is no silicon channel, gate metal or fixed charge, and the layer was put at the interface by hand. The potentials have no explicit long-range electrostatics. PET-MAD's energies favour large dipoles more than r²SCAN's do, so it probably exaggerates differences between layers. The slab's free faces can set its gap. The melt's height is fixed by an assumed volume for each oxide, which the added thickness mostly repeats.", "note": "This is one small glass. Its step scatters from glass to glass by 0.6 to 1.2 V, depending on the layer, so only the mean of many is a prediction. A state's shares are as the DFT code divides it among the atoms, and another division would give other shares.", "zero_of_the_shifts": "The blank only adds HfO₂ to HfO₂, which should shift nothing, yet its vacuum step lies 0.41 ± 0.05 V from that of the stack with no layer, for an unknown cause. So the zero of these shifts is unsure by about that much, and those from the blank were mostly more negative than the measured ones.", "threshold_shift_of_all_cells_V": {"mean": -1.0, "standard_error": 0.08, "cells": 127, "mean_from_the_stack_with_no_layer": -0.579}, "r2SCAN": {"vacuum_step_hafnia_less_silica_eV": -0.241, "slab_gap_eV": 4.026, "highest_filled_state_shares": {"Si": 0.01, "O": 0.94, "Hf": 0.04, "Ca": 0.0, "Mg": 0.0}, "lowest_empty_state_shares": {"Si": 0.0, "O": 0.47, "Hf": 0.51, "Ca": 0.01, "Mg": 0.0}, "threshold_shift_V": -1.557, "largest_force_left_eV_per_angstrom": 0.096, "dopants": {"Ca": {"effective_coordination_number": 5.14, "oxygen_bond_angstrom": 2.386, "share_of_its_oxygens_on_Si": 0.52, "share_of_its_oxygens_on_Hf": 0.59}, "Mg": {"effective_coordination_number": 4.55, "oxygen_bond_angstrom": 2.041, "share_of_its_oxygens_on_Si": 0.58, "share_of_its_oxygens_on_Hf": 0.58}}, "Si_O_Si_bridges": 38, "oxygens_on_one_Si": 20, "O_O_bonds": 0}, "structure_from_the_learned_potentials": {"cell_angstrom": [10.5, 10.5, 30.0], "elements": "Si O Si O O O O Si Si Si O Si Si O O O O O Si O O O Si Si O O Si O O Si Si O Si O O O O O Si O O Si O O O O O Si Si O O O O Si Si O O O O O O Si Si O O O O Si O Si O O O Hf Hf O Hf Hf O Hf Hf O O O O O O O O O Hf Hf Hf O O O O O O O Hf Hf Hf Hf O O O O Hf O O O Hf O O Hf O O O O O Hf O O O O O Hf O O O O Hf O Hf Hf Hf Hf O O O O O Hf O Ca O Ca Mg Mg O O O O O O Ca Mg O O Mg Mg O Ca O Ca Mg Ca", "tags": "111110010000110110011101010101100001001110000101001011000001110010111011222111211211211111222111121211121212111112122212112122121112111112111221111111111111111111111111", "positions_angstrom": [[6.626, 5.814, 9.987], [0.269, 9.705, 12.712], [0.617, 3.594, 10.734], [4.696, 4.137, 14.888], [7.326, 0.452, 10.159], [4.228, 0.771, 6.253], [3.615, 0.023, 8.608], [0.778, 6.403, 10.241], [8.544, 1.323, 6.369], [1.654, 8.799, 6.873], [7.317, 7.693, 6.35], [6.32, 3.353, 6.405], [7.633, 7.442, 12.356], [6.692, 4.177, 9.958], [10.498, 6.438, 8.794], [7.463, 6.208, 11.298], [9.798, 2.65, 10.739], [3.289, 8.769, 6.704], [4.272, 9.977, 7.223], [5.004, 9.788, 11.025], [5.006, 6.859, 15.804], [6.657, 0.424, 12.733], [1.027, 1.058, 6.085], [5.519, 3.114, 9.41], [3.034, 5.487, 8.27], [5.372, 1.947, 10.438], [7.544, 6.204, 6.993], [0.431, 7.776, 10.998], [8.376, 9.32, 8.234], [5.451, 2.942, 14.166], [5.226, 7.641, 14.445], [3.107, 3.1, 7.379], [0.102, 6.146, 7.215], [7.594, 2.522, 5.821], [7.888, 10.376, 5.953], [5.224, 9.213, 14.948], [9.104, 5.886, 6.686], [1.35, 9.315, 8.415], [0.15, 1.916, 14.726], [9.826, 0.064, 10.104], [0.226, 5.138, 11.079], [2.081, 4.222, 7.915], [1.308, 1.248, 7.69], [0.946, 4.78, 6.907], [2.177, 1.953, 5.306], [3.876, 7.379, 13.51], [8.712, 1.345, 8.014], [6.53, 10.103, 11.34], [7.343, 9.203, 6.953], [6.665, 4.953, 6.413], [9.151, 7.474, 12.942], [1.139, 9.95, 5.826], [4.332, 2.262, 13.121], [3.706, 5.56, 9.717], [8.544, 0.18, 9.138], [5.803, 9.532, 7.345], [6.145, 2.661, 7.884], [0.892, 7.412, 6.565], [7.179, 6.339, 8.572], [1.564, 2.754, 11.767], [1.348, 3.722, 9.271], [2.513, 6.444, 13.87], [2.012, 0.276, 8.802], [4.918, 3.121, 5.568], [5.061, 6.388, 10.088], [10.025, 1.533, 5.724], [1.998, 0.612, 10.373], [0.076, 8.118, 12.547], [2.462, 6.414, 10.409], [3.613, 2.255, 6.079], [4.168, 4.007, 9.798], [5.626, 1.609, 15.249], [2.049, 9.68, 22.845], [9.055, 8.008, 23.975], [0.316, 5.572, 22.367], [0.345, 6.092, 20.395], [9.008, 2.681, 21.772], [10.471, 0.126, 19.771], [9.064, 4.582, 22.872], [3.745, 4.365, 19.162], [5.457, 7.371, 19.641], [7.306, 6.764, 24.103], [2.146, 5.354, 18.594], [7.201, 1.188, 21.625], [5.553, 1.616, 23.549], [1.214, 9.111, 20.217], [3.553, 8.344, 18.827], [3.736, 6.269, 20.432], [9.388, 2.292, 15.732], [9.86, 1.614, 13.31], [3.796, 0.281, 23.382], [7.297, 0.28, 23.394], [5.552, 8.017, 23.968], [2.456, 8.91, 15.886], [7.307, 3.67, 21.331], [1.086, 0.501, 18.262], [2.211, 2.773, 19.673], [3.807, 9.203, 24.685], [5.905, 8.227, 17.763], [9.056, 1.612, 23.565], [8.978, 6.467, 19.536], [7.168, 0.48, 19.707], [0.293, 0.96, 11.576], [3.816, 5.575, 22.365], [3.94, 3.778, 21.186], [2.054, 1.616, 23.547], [7.176, 6.321, 20.362], [2.044, 7.11, 22.168], [8.948, 3.878, 16.942], [3.775, 1.239, 21.556], [0.726, 7.333, 18.004], [5.178, 5.612, 18.468], [2.109, 2.683, 21.753], [5.566, 4.589, 22.862], [8.851, 9.628, 19.066], [0.294, 0.278, 23.392], [5.546, 7.109, 22.163], [3.805, 6.762, 24.106], [6.547, 7.327, 13.542], [0.301, 9.198, 24.694], [1.34, 7.609, 13.469], [4.152, 8.911, 16.846], [7.295, 9.201, 24.694], [1.361, 2.969, 14.76], [2.065, 4.586, 22.864], [0.306, 6.758, 24.112], [9.006, 1.655, 19.921], [7.32, 5.573, 22.365], [0.271, 3.627, 21.306], [6.902, 3.551, 16.968], [0.539, 3.715, 17.402], [5.554, 9.681, 22.833], [5.617, 1.967, 17.324], [8.442, 7.203, 17.871], [7.739, 8.98, 17.421], [0.965, 5.678, 16.841], [5.589, 2.659, 21.786], [2.051, 8.012, 23.974], [5.674, 1.921, 19.532], [7.023, 0.507, 17.649], [0.503, 1.097, 21.524], [9.058, 7.105, 22.167], [9.049, 9.676, 22.848], [1.932, 7.33, 19.764], [9.149, 4.622, 18.901], [0.411, 9.348, 16.755], [2.233, 6.078, 15.411], [7.878, 0.838, 14.687], [4.838, 0.318, 13.832], [1.866, 9.738, 14.183], [8.697, 9.478, 15.844], [0.856, 0.545, 15.272], [2.534, 5.239, 12.881], [6.923, 3.143, 13.58], [6.168, 9.32, 20.044], [7.425, 8.746, 11.449], [2.093, 2.057, 16.912], [5.334, 5.042, 16.522], [4.137, 0.369, 17.395], [9.64, 5.449, 16.061], [3.852, 1.1, 11.401], [0.589, 3.98, 19.351], [3.148, 10.326, 12.894], [7.539, 2.545, 11.613], [4.059, 3.276, 17.504], [3.324, 8.528, 11.521], [2.679, 3.429, 13.404], [3.304, 0.173, 19.549]]}, "structure_after_r2SCAN": {"cell_angstrom": [10.5, 10.5, 30.0], "elements": "Si O Si O O O O Si Si Si O Si Si O O O O O Si O O O Si Si O O Si O O Si Si O Si O O O O O Si O O Si O O O O O Si Si O O O O Si Si O O O O O O Si Si O O O O Si O Si O O O Hf Hf O Hf Hf O Hf Hf O O O O O O O O O Hf Hf Hf O O O O O O O Hf Hf Hf Hf O O O O Hf O O O Hf O O Hf O O O O O Hf O O O O O Hf O O O O Hf O Hf Hf Hf Hf O O O O O Hf O Ca O Ca Mg Mg O O O O O O Ca Mg O O Mg Mg O Ca O Ca Mg Ca", "tags": "111110010000110110011101010101100001001110000101001011000001110010111011222111211211211111222111121211121212111112122212112122121112111112111221111111111111111111111111", "positions_angstrom": [[6.604, 5.826, 9.983], [0.185, 9.738, 12.698], [0.603, 3.61, 10.719], [4.597, 4.22, 14.796], [7.291, 0.446, 10.119], [4.228, 0.771, 6.253], [3.615, 0.023, 8.608], [0.758, 6.425, 10.243], [8.544, 1.323, 6.369], [1.654, 8.799, 6.873], [7.317, 7.693, 6.35], [6.32, 3.353, 6.405], [7.536, 7.484, 12.345], [6.682, 4.192, 9.946], [10.498, 6.438, 8.794], [7.416, 6.227, 11.307], [9.789, 2.668, 10.705], [3.289, 8.769, 6.704], [4.272, 9.977, 7.223], [4.912, 9.857, 11.057], [4.874, 6.936, 15.753], [6.612, 0.487, 12.694], [1.027, 1.058, 6.085], [5.512, 3.134, 9.406], [3.034, 5.487, 8.27], [5.363, 1.962, 10.424], [7.544, 6.204, 6.993], [0.371, 7.794, 10.991], [8.376, 9.32, 8.234], [5.382, 3.019, 14.111], [5.11, 7.726, 14.409], [3.107, 3.1, 7.379], [0.102, 6.146, 7.215], [7.594, 2.522, 5.821], [7.888, 10.376, 5.953], [5.11, 9.3, 14.9], [9.104, 5.886, 6.686], [1.35, 9.315, 8.415], [0.053, 2.026, 14.685], [9.811, 0.082, 10.117], [0.214, 5.15, 11.066], [2.081, 4.222, 7.915], [1.308, 1.248, 7.69], [0.946, 4.78, 6.907], [2.177, 1.953, 5.306], [3.761, 7.484, 13.467], [8.712, 1.345, 8.014], [6.457, 10.151, 11.313], [7.343, 9.203, 6.953], [6.665, 4.953, 6.413], [9.055, 7.532, 12.929], [1.139, 9.95, 5.826], [4.283, 2.336, 13.057], [3.685, 5.581, 9.725], [8.544, 0.18, 9.138], [5.803, 9.532, 7.345], [6.145, 2.661, 7.884], [0.892, 7.412, 6.565], [7.179, 6.339, 8.572], [1.554, 2.771, 11.747], [1.354, 3.72, 9.267], [2.432, 6.501, 13.822], [2.012, 0.276, 8.802], [4.918, 3.121, 5.568], [5.049, 6.402, 10.058], [10.025, 1.533, 5.724], [1.98, 0.602, 10.367], [-0.013, 8.152, 12.53], [2.437, 6.463, 10.382], [3.613, 2.255, 6.079], [4.158, 4.026, 9.813], [5.522, 1.704, 15.205], [1.916, 9.846, 22.783], [8.922, 8.174, 23.913], [0.182, 5.738, 22.305], [0.221, 6.247, 20.334], [8.872, 2.847, 21.716], [10.35, 0.296, 19.72], [8.931, 4.748, 22.81], [3.612, 4.525, 19.104], [5.335, 7.501, 19.565], [7.172, 6.929, 24.041], [2.027, 5.511, 18.516], [7.07, 1.356, 21.564], [5.42, 1.782, 23.487], [1.082, 9.267, 20.151], [3.422, 8.501, 18.776], [3.606, 6.428, 20.365], [9.288, 2.443, 15.666], [9.785, 1.695, 13.262], [3.663, 0.447, 23.32], [7.164, 0.446, 23.332], [5.419, 8.183, 23.907], [2.311, 8.987, 15.874], [7.173, 3.835, 21.27], [0.962, 0.664, 18.22], [2.077, 2.932, 19.606], [3.674, 9.369, 24.623], [5.765, 8.348, 17.685], [8.922, 1.778, 23.503], [8.85, 6.619, 19.484], [7.061, 0.638, 19.647], [0.28, 0.99, 11.579], [3.682, 5.741, 22.303], [3.801, 3.941, 21.129], [1.921, 1.782, 23.485], [7.046, 6.48, 20.3], [1.911, 7.275, 22.106], [8.83, 4.037, 16.866], [3.64, 1.409, 21.499], [0.586, 7.482, 17.955], [5.064, 5.746, 18.411], [1.973, 2.847, 21.699], [5.432, 4.755, 22.8], [8.747, 9.805, 18.987], [0.161, 0.444, 23.33], [5.413, 7.274, 22.101], [3.672, 6.927, 24.044], [6.437, 7.381, 13.521], [0.168, 9.364, 24.632], [1.237, 7.639, 13.45], [4.014, 9.047, 16.81], [7.162, 9.367, 24.632], [1.282, 3.057, 14.709], [1.931, 4.752, 22.802], [0.172, 6.923, 24.05], [8.881, 1.823, 19.867], [7.187, 5.739, 22.303], [0.138, 3.795, 21.25], [6.782, 3.676, 16.894], [0.403, 3.879, 17.341], [5.421, 9.847, 22.771], [5.491, 2.11, 17.28], [8.317, 7.366, 17.835], [7.593, 9.128, 17.379], [0.83, 5.842, 16.782], [5.456, 2.823, 21.725], [1.918, 8.178, 23.912], [5.546, 2.068, 19.468], [6.901, 0.659, 17.59], [0.375, 1.269, 21.468], [8.925, 7.271, 22.105], [8.916, 9.842, 22.786], [1.801, 7.488, 19.711], [9.02, 4.787, 18.822], [0.264, 9.492, 16.75], [2.143, 6.113, 15.358], [7.777, 0.963, 14.685], [4.75, 0.398, 13.789], [1.752, 9.83, 14.19], [8.57, 9.612, 15.812], [0.729, 0.65, 15.248], [2.487, 5.307, 12.818], [6.864, 3.201, 13.549], [6.082, 9.459, 19.952], [7.313, 8.765, 11.414], [1.958, 2.222, 16.904], [5.192, 5.126, 16.458], [4.005, 0.509, 17.328], [9.511, 5.597, 15.982], [3.79, 1.214, 11.385], [0.455, 4.146, 19.294], [3.007, 10.453, 12.883], [7.547, 2.558, 11.622], [3.94, 3.439, 17.444], [3.158, 8.674, 11.494], [2.65, 3.515, 13.404], [3.195, 0.331, 19.504]]}, "run_times": ["melt and quench of 2 cells with the learned potential PET-MAD, 64 runs (168 atoms): 3,122 to 6,261 s each on 4 vCPUs (AMD EPYC, Intel Xeon).", "r²SCAN relaxation, 127 runs (168 atoms): 114 to 1,164 s each on 16 vCPUs (AMD EPYC, Intel Xeon).", "HSE06 single point, 4 runs (168 atoms): 612 to 856 s each on 16 vCPUs (AMD EPYC, Intel Xeon)."]}